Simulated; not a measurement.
{"formula": "Hf2Zr4C3S3", "space_group": "C2/c", "property": "orbital make-up of the electronic states", "method": {"name": "r²SCAN, with Löwdin's projections of the states", "program": "our DFT code", "known_error": "In our tests on 61 crystals, our DFT code and VASP agreed within 0.05 eV on a centre and 1 point on a share nine times in ten, but another choice of orbitals often changes a share by 10 to 60% of itself, and typically moves a centre by 0.1 eV, or by 0.3 for an early metal's d and 0.7 for a metal's p."}, "notes": ["Our DFT code projects the states on free atoms' orbitals, made orthogonal by Löwdin's method, and our own script averages over energy, so counts and shares are approximate.", "A shell's centre is the mean energy of the middle 80% of its filled states, over all its element's atoms, and its marks are the means around their 10% and 90% points. Its count includes its share of the bonds, so a formally empty shell has one too.", "Energies are from the Fermi level, and states are counted down to −17 eV. A shell may have gaps between its marks, so its centre is a mean and needn't be a level. Weight in a distant band can pull a mark far out, and the centre too.", "Densities of states are of both spins, and are converged to about 5%, except beside narrow peaks and in dips. Those at the Fermi level are averaged over about 0.1 eV, so beside a steep edge they take in its tail.", "The rest of the states lies in shells that aren't named, such as most elements' outer s, or in no orbital, as between the atoms. Most metals' empty p shells aren't projected on, so their neighbours' counts and shares take in part of that weight.", "These states are calculated without spin–orbit coupling, which would split Hf 5d."], "structure": {"cell": {"a": 10.235, "b": 5.911, "c": 12.606, "beta": 105.69}, "sites": [["Hf", "8f", 0.0509, 0.0838, 0.9011], ["Zr", "8f", 0.1168, 0.4178, 0.1005], ["Zr", "8f", 0.216, 0.4161, 0.3995], ["C", "4c", 0.25, 0.25, 0], ["C", "8f", 0.0817, 0.2452, 0.5], ["S", "4e", 0, 0.5883, 0.25], ["S", "8f", 0.1642, 0.081, 0.2498]], "relaxed_in": "r²SCAN", "starting_structure": "a calculated one from the Open Quantum Materials Database"}, "values": {"filled_shells": {"Hf 5d": {"electrons_per_atom": 2.9, "centre_eV": null, "lower_mark_eV": null, "upper_mark_eV": -0.9}, "Zr 4d": {"electrons_per_atom": 2.9, "centre_eV": -3.72, "lower_mark_eV": null, "upper_mark_eV": -0.8}, "C 2p": {"electrons_per_atom": 3.3, "centre_eV": -3.75, "lower_mark_eV": -5.2, "upper_mark_eV": -2.9}, "S 3p": {"electrons_per_atom": 4.6, "centre_eV": -5.34, "lower_mark_eV": -6.9, "upper_mark_eV": -3.4}}, "states_at_the_fermi_level_per_eV_per_atom": 0.16, "mean_states_per_eV_per_atom_in_ranges_from_the_fermi_level": {"−1.5 to 0 eV": 0.25, "−0.3 to 0 eV": 0.13, "0 to 0.3 eV": 0.24, "0 to 1.5 eV": 0.34}, "shares_at_the_fermi_level_percent": {"Zr 4d": 62, "Hf 5d": 25, "C 2p": 4, "S 3p": 4, "the rest": 4}, "states_at_the_fermi_level_per_eV_per_atom_of_its_element": {"Hf 5d": 0.25, "Zr 4d": 0.31, "C 2p": 0.028, "S 3p": 0.027}}, "ground_state": {"method": "r²SCAN", "program": "our DFT code", "energy_above_hull_meV_per_atom": 1, "magnetic_order": "none"}, "notes_on_the_results": {"notes": ["Part of Hf 5d lies far down, among the s bands, which pull its lower mark down to −10.6 eV, and can pull its centre too, which comes out at −4.19 eV, so neither is given as a value.", "Part of Zr 4d lies far down, among the s bands, which pull its lower mark down to −9.5 eV, so that isn't given as a value.", "Within 1.5 eV of the Fermi level the density of states, per eV and atom and averaged over about 0.1 eV, is highest (0.51) at the upper end of that range. Within 1.5 eV of the Fermi level it is lowest (0.13) at −0.20 eV."]}, "run_times": {"this_property": ["Our DFT code, r²SCAN single point with density of states (24 atoms, 147 k-points, 1,014-point k-mesh for the density of states): 71 s on 16 vCPUs (AMD EPYC)."]}}